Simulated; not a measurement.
{"formula": "SrV2O6", "space_group": "P-31m", "property": "effective masses", "method": {"name": "r²SCAN without spin–orbit coupling or phonons, as the bare bands' conductivity masses, averaged over each edge's carriers at 300 K", "program": "The DFT code and BoltzTraP2 26.3.1", "known_error": "In our tests against HSE06 with spin–orbit coupling, r²SCAN's mean masses were 8% off for the electrons of 12 semiconductors and 13% off for the holes of nine, which were mostly too light."}, "notes": ["A carrier's mass is the harmonic mean over directions.", "The distance to the next band is the least at one k-point, among the states within 0.1 eV of the edge.", "Values are capped at 50 mₑ. A heavier mass is only rough, and the interpolation's noise can make it far too light.", "Coordinates of k are in the reciprocal axes of the conventional cell.", "The remaining notes are on the crystal's structure and ground state.", "The gap in r²SCAN is typically 20 to 30% too narrow, by our tests."], "values": {"electron_mass_mₑ": 1.8, "electron_masses_by_direction_mₑ": {"in the ab plane": 1.2, "along c": "over 50"}, "electron_density_of_states_mass_mₑ": 7.1, "effective_density_of_conduction_states_at_300_K_per_cm3": 4.7e+20, "conduction_bottom_at": "near k = (0.67, −0.33, 0.33)", "distance_to_the_next_conduction_band_eV": 0.58, "hole_mass_mₑ": 1.6, "hole_masses_by_direction_mₑ": {"in the ab plane": 1.8, "along c": 1.4}, "hole_density_of_states_mass_mₑ": 2.0, "effective_density_of_valence_states_at_300_K_per_cm3": 6.9e+19, "valence_top_at": "Γ", "distance_to_the_next_valence_band_eV": 0.0}, "structure": {"cell": {"a": 4.973, "c": 5.33}, "sites": [["Sr", "1a", 0, 0, 0], ["V", "2d", "1/3", "2/3", 0.5], ["O", "6k", 0.3969, 0, 0.2993]], "relaxed_in": "r²SCAN", "starting_structure": "a calculated one from the Open Quantum Materials Database"}, "ground_state": {"method": "r²SCAN", "program": "dft", "energy_above_hull_meV_per_atom": 80, "magnetic_order": "none"}, "notes_on_the_results": {"notes": ["Electrons, whose edge lies at a point near k = (0.67, −0.33, 0.33): 1.22 mₑ in the ab plane and 900 along c, with a harmonic mean of 1.82. Their density-of-states mass, with all bands and valleys, is 7.05 mₑ. At the edge's own wavevector, the next band lies 0.85 eV higher. Among the states within 0.1 eV of the edge, that vertical distance falls to about 0.58 eV.", "The remaining notes are on the crystal's structure and ground state.", "The crystal lies 80 meV per atom above another structure of this formula, a measured one (COD 1540209) in space group Pnma."]}, "run_times": {"this_property": ["r²SCAN single point with band energies, 3 runs (9 atoms, 96 k-points): from 6 s (bands at 1 k-point) to 16 s (bands at 162 k-points) on 4 vCPUs (AMD EPYC), summing to 33 s.", "r²SCAN single point with band energies, 3 runs (9 atoms, 96 k-points): from 8 s (bands at 286 k-points) to 11 s (bands at 320 k-points) on 16 vCPUs (AMD EPYC), summing to 27 s.", "BoltzTraP2, band interpolation and Boltzmann transport (9 atoms, 7 bands, 497 irreducible k-points): 9 s on 4 vCPUs (Intel Xeon).", "Together these used 10 vCPU-minutes."]}}